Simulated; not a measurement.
{"material": "rutile TiO₂ with 2 Al for Ti and 1 O vacancy in 16 formula units, in the lowest arrangement found, as a (001) film at +2% biaxial strain", "wanted": "its permittivity, soft modes and gap, as a capacitor's dielectric", "series": ["rutile TiO₂ with 2 Al for Ti and 1 O vacancy in 16 formula units, in the lowest arrangement found, as a (hkl) film at +2% biaxial strain: the film's plane changes", "rutile TiO₂ with 2 Al for Ti and 1 O vacancy in 16 formula units, in the lowest arrangement found, as a (001) film under biaxial strain: the strain changes", "rutile TiO₂ with n times 2 Al for Ti and 1 O vacancy, in the lowest arrangement found, as a (001) film at +2% biaxial strain: the share changes"], "method": "Plane-wave PAW DFT in VASP 6.6.1 (a patched build, r10), at 0 K and without spin, in a neutral periodic cell, Ti₁₄Al₂O₃₁. It has a cutoff of 600 eV, mostly the GW potentials, a correction for Pulay stress, and 8 k-points, moved a quarter of a step off Γ. The learned potential PET-MAD relaxed all 44 distinct arrangements of the added and missing atoms, and the film keeps the stress-free cell's. It then searched for distortions from 33 shaken starts, and PBEsol relaxed its lowest minimum. The arrangements had two searches, of which the second and longer favoured symmetric ones, and replaced the first only if PBEsol put it 3 meV per formula unit lower. Each functional relaxed the atoms and the lattice itself, and went on downhill wherever a vibration at Γ was unstable, alone or with a strain, whose stiffness was taken from the learned potential. So only distortions with this cell's period were tried. The film is a bulk cell with no surfaces, which can stretch and shear out of its plane. Its strain is counted from the stress-free cell's lattice in the same functional, with the shear that its dopants' order gives it, and is positive in tension. Force constants are by central differences: along all 138 directions in PBEsol, and along the soft and polar ones (21 in r²SCAN+rVV10 and 23 in the LDA) in the others, with PBEsol's between the rest. Optical permittivities and Born charges are by perturbation theory, which VASP doesn't have for meta-GGAs. So each permittivity that is labelled r²SCAN+rVV10 has that functional's structure and forces, but PBEsol's optical part and Born charges on that structure. For fields of 1 MV/cm, the atoms are relaxed at fixed strain under the field's forces on their zero-field Born charges, with the symmetry that the field leaves. Gaps are on a finer mesh through Γ. A hybrid's is for the r²SCAN+rVV10 structure, as PBEsol's gap there plus the hybrid's change from it on a coarse mesh. The dielectric-dependent hybrid is PBE0 with its share of exact exchange set to 1 over PBEsol's mean optical permittivity there.", "definitions": "Permittivities are relative and at fixed strain, for one domain with classical ions at 0 K, and have no part from moving walls, hopping defects or carriers. a, b and c are the conventional axes of the ideal rutile structure, as this cell deforms them. Where it shears them, values along a, b and c are along the three perpendicular directions that lie nearest to them. A mean is a third of the trace. A numerical range is for every force constant being 0.1 eV/Å² stiffer or softer, and a permittivity is given as over a value where a direction that carries a dipole is too flat to resolve. The permittivity between two fields is the change in electric displacement over the change in field, each applied to the relaxed cell. An axis's soft mode is the lowest transverse vibration that gives at least a tenth of the ions' permittivity along it, or else the one that gives most. Where several give about a tenth, a slight change in the forces can change which that is. Even with no strain, a film's plane can split equal vibrations, and so their share. A negative frequency is an imaginary one. A polar distortion is one that allows a polarisation which the ions on their ideal sites wouldn't, and may be only a dopant's off-centring. Shifts are from the nearest ideal sites, less the anions' mean shift. Their polarisation has no part from the electrons, and includes that of the atoms that move around a dopant or vacancy, which isn't ferroelectricity. Space groups hold within 0.012 Å, and coordinations are Hoppe's effective ones. A cell's framework is the bonds of the cations on Ti's sites, up to 1.3 times each one's mean length. The cell counts as its phase while it keeps most of the ideal framework's bonds, gains few others, and keeps roughly its shape, so it may be tilted, distorted, or rebuilt around a dopant.", "known_errors": ["Against measurements, where the first method is judged by marks that were set beforehand. In these checks alone, a cell with any polar distortion counts as having a 1/ε of 0, since none of the measured crystals is ferroelectric.", "1/ε of rutile, anatase, SnO₂ and GeO₂ at room temperature, in r²SCAN+rVV10, PBEsol and the LDA: 7 values are off by a mean 27%, 31% and 21%, or with signs −23%, −31% and −19% (mark 20%). That misses.", "1/ε of rutile, titanates and BaZrO₃ under 50 K, in r²SCAN+rVV10, PBEsol and the LDA: 6 values are off by a mean 32%, 49% and 31%, or with signs −27%, −49% and −2.7% (mark 20%). That misses.", "1/ε between undoped oxides or their axes, in r²SCAN+rVV10, PBEsol and the LDA: 20 changes are off by 23%, 24% and 26% of their mean size (mark 50%); the sign is right in 20, 20 and 20 of 20 (mark 80%). That passes. Scored again afterwards, with each polar cell's own permittivity: 20 changes are off by 24%, 26% and 26% of their mean size; the sign is right in 20, 19 and 20 of 20.", "1/ε with doping or alloying, in rutile, perovskites and MgO, where Al in rutile has only a sign, in r²SCAN+rVV10, PBEsol and the LDA: 7 changes are off by 132%, 122% and 136% of their mean size (mark 50%); the sign is right in 8, 5 and 7 of 10 (mark 80%). That misses. Scored again afterwards, with each polar cell's own permittivity: 7 changes are off by 62%, 72% and 63% of their mean size; the sign is right in 8, 6 and 7 of 10.", "Anatase's soft mode under strain, with no measurement on strained rutile, in r²SCAN+rVV10, PBEsol and the LDA: 3 changes are off by 113%, 121% and 62% of their mean size (mark 50%); the sign is right in 3, 3 and 3 of 3 (mark 100%). That misses.", "SrTiO₃'s permittivity between ±1 MV/cm at room temperature, from a fit that is probably extrapolated, and which of two directions in rutile a field lowers more, in r²SCAN+rVV10, PBEsol and the LDA: 1 value is off by 39%, 54% and 17%, or with signs 39%, 54% and 17% (mark 30%); the sign is right in 1, 1 and 1 of 1 (mark 100%). That misses.", "Undoped oxides' soft modes at room temperature, in r²SCAN+rVV10, PBEsol and the LDA: 11 values are off by a mean 17%, 27% and 15%, or with signs −14%, −27% and −9% (mark 15%). That misses.", "Lattice constants from rutile to RuO₂, IrO₂ and SnO₂, in r²SCAN+rVV10, PBEsol and the LDA: 6 changes are off by 10%, 17% and 16% of their mean size (mark 20%); the sign is right in 6, 6 and 6 of 6 (mark 100%). That passes.", "Undoped oxides' lattice constants at room temperature, in r²SCAN+rVV10, PBEsol and the LDA: 12 values are off by a mean 0.2%, 0.3% and 1.2%, or with signs −0.2%, −0.3% and −1.2% (mark 0.5%). That passes.", "Undoped oxides' optical permittivity, which for the first method is PBEsol's on its structure, in r²SCAN+rVV10, PBEsol and the LDA: 7 values are off by a mean 15%, 16% and 15%, or with signs 15%, 16% and 15% (mark 10%). That misses.", "Undoped oxides' gaps, mostly optical ones, in HSE06, the dielectric-dependent hybrid, r²SCAN+rVV10, PBEsol and the LDA: 18 values are off by a mean 8%, 6%, 29%, 42% and 40%, or with signs −2.6%, 3.0%, −29%, −42% and −40% (mark 10%); 11 changes are off by 38%, 20%, 38%, 48% and 43% of their mean size (mark 50%); the sign is right in 10, 11, 10, 9 and 10 of 11 (mark 80%). That passes.", "Undoped rutile TiO₂ is much too soft here. So it probably turns polar too readily with strain or dopants. In PBEsol even the stress-free crystal distorts, by its vibration at (½, ½, ¼), which the real one doesn't.", "A ferroelectric cell's permittivity is that of one frozen domain. So a dopant or strain that makes it more polar can lower it here, and yet raise it at room temperature, by bringing the Curie point nearer. No such permittivity has a check against measurements.", "A finer k-mesh moved a soft mode's force constant by up to 0.1 eV/Å² in rutile, anatase and SrTiO₃, which is about 3% of a permittivity of 100, and 30% of one of 1,000. Equivalent axes can differ by as much. Four cases were repeated whole on finer meshes, which moved their gaps by under 1%.", "In the first 63 repeats in Quantum ESPRESSO, with other potentials, PBEsol's 1/ε differed by a median 3%. Soft crystals differed more: KTaO₃'s permittivity was about 330 here and 2,500 there, and BaO's 109 and 75.", "A doped cell is one arrangement, and not an average over them. So the arrangement, and the cell's shape, can decide the sign of a change, and of a trend with the share.", "The learned potential slightly favours polar forms. Of the first 135 cells that were searched again from another seed, two ended lower, by 1 and 4 meV per formula unit. "], "doubts": ["Some of these results are doubtful; see the notes after them."], "static_permittivity_along_a_b_c": {"r²SCAN+rVV10": [117, 117], "PBEsol": [271, 271], "LDA": [224, 224]}, "principal_static_permittivities": {"r²SCAN+rVV10": [87.1, 111, 550], "PBEsol": [95.5, 101, 630], "LDA": [77.4, 317, 660]}, "optical_permittivity_along_a_b_c": {"PBEsol on the r²SCAN+rVV10 structure": [6.0, 6.0, 7.6], "PBEsol": [5.93, 5.93, 7.4], "LDA": [6.09, 6.09, 7.68]}, "normal to the film": {"static_permittivity's_numerical_range": {"r²SCAN+rVV10": [419, 690], "PBEsol": [221, 436], "LDA": [486, 850]}, "permittivity_between_fields_of_±1_MV_per_cm": {"r²SCAN+rVV10": 257, "PBEsol": 297, "LDA": 248}, "polarisation_gained_in_each_field_uC_per_cm2": {"r²SCAN+rVV10": [16.24, 29.02], "PBEsol": [9.57, 42.84], "LDA": [14.93, 28.89]}, "energy_stored_in_each_field_J_per_cm3": {"r²SCAN+rVV10": [5.59, 5.67], "PBEsol": [3.95, 4.19], "LDA": [5.57, 5.59]}}, "soft_mode_along_a_b_c_per_cm": {"r²SCAN+rVV10": [50, 50, 50], "PBEsol": [39, 39, 39], "LDA": [44, 44, 44]}, "its_share_of_the_ions'_permittivity": {"r²SCAN+rVV10": [0.22, 0.22, 0.83], "PBEsol": [0.75, 0.75, 0.64], "LDA": [0.56, 0.56, 0.48]}, "the_cell's_lowest_and_highest_optical_vibration_per_cm": {"PBEsol": [39, 865]}, "gap_eV": {"r²SCAN+rVV10": 2.36, "PBEsol": 2.1, "LDA": 1.95, "HSE06": 3.54, "dielectric-dependent hybrid": 3.38}, "dielectric-dependent_hybrid's_share_of_exact_exchange": 0.153, "space_group": {"r²SCAN+rVV10": "Cm, with a polar distortion", "PBEsol": "Cm, with a polar distortion", "LDA": "Cm, with a polar distortion"}, "a_b_c_A": {"r²SCAN+rVV10": [4.66, 4.66, 2.908], "PBEsol": [4.672, 4.672, 2.901], "LDA": [4.627, 4.627, 2.878]}, "angles_deg": {"r²SCAN+rVV10": [90.0, 90.0, 88.9], "PBEsol": [90.1, 90.1, 88.9], "LDA": [90.0, 90.0, 88.9]}, "volume_per_formula_unit_A3": {"r²SCAN+rVV10": 31.57, "PBEsol": 31.65, "LDA": 30.8}, "mean_polar_shift_of_Ti_along_a_b_c_A": {"r²SCAN+rVV10": [0.022, 0.022, 0.019], "PBEsol": [0.028, 0.028, 0.052], "LDA": [0.034, 0.034, 0.02]}, "as_a_film": {"normal_along_a_b_c": [0.0, 0.0, 1.0], "mean_stress_in_the_plane_GPa": {"r²SCAN+rVV10": 6.1, "PBEsol": 5.6, "LDA": 6.3}, "energy_over_the_stress-free_cell_meV_per_formula_unit": {"r²SCAN+rVV10": 24.9, "PBEsol": 22.5, "LDA": 24.9}}, "what_explains_them_in_r²SCAN+rVV10": {"by_element": {"Al": {"mean_bond_A": 1.913, "shortest_bond_A": 1.858, "coordination": 5.9, "largest_shift_A": 0.08, "mean_PBEsol_born_charge_along_a_b_c_e": [3.9, 3.9, 3.51]}, "Ti": {"mean_bond_A": 1.941, "shortest_bond_A": 1.74, "largest_shift_A": 0.4, "mean_PBEsol_born_charge_along_a_b_c_e": [5.26, 5.26, 7.1]}, "O": {"largest_shift_A": 0.16, "mean_PBEsol_born_charge_along_a_b_c_e": [-2.63, -2.63, -3.43]}}, "framework's_bonds": {"ideal": 93, "lost": 0, "new": 0}, "cations_on_the_sites_beside_each_anion_vacancy": ["Ti Ti Ti"], "valence_edge": {"over_the_mean_potential_at_the_oxygen_cores_eV": 122.67, "elements'_shares": {"O": 0.97}}, "conduction_edge": {"over_the_mean_potential_at_the_oxygen_cores_eV": 125.03, "elements'_shares": {"Ti": 0.94, "O": 0.06}}}, "changes": {"from": "rutile TiO₂ with 2 Al for Ti and 1 O vacancy in 16 formula units, in the lowest arrangement found, as a (001) film at 0% biaxial strain", "1000 over the static permittivity normal to the film": {"r²SCAN+rVV10": 0.8, "PBEsol": 0.0, "LDA": -0.7, "methods_agree_on_the_sign": "no"}, "1000 over the mean static permittivity": {"r²SCAN+rVV10": 1.3, "PBEsol": -2.3, "LDA": -2.2, "methods_agree_on_the_sign": "no"}, "the permittivity between fields of ±1 MV/cm normal to the film": {"r²SCAN+rVV10": 39.0, "PBEsol": 26.0, "LDA": 42.0, "methods_agree_on_the_sign": "yes"}, "the gap, in eV": {"r²SCAN+rVV10": 0.05, "PBEsol": 0.09, "LDA": 0.02, "HSE06": 0.03, "dielectric-dependent hybrid": 0.08, "methods_agree_on_the_sign": "too close to tell"}}, "r²SCAN+rVV10_structure": {"cell_A": [[4.702, 4.702, 5.816], [4.706, 4.706, -5.816], [-4.613, 4.618, -5.816]], "fractional_positions": {"Al": "0.1227 0.3666 0.0000; 0.3656 0.1238 0.0000", "Ti": "0.0123 0.0130 0.0000; 0.1200 0.8730 0.4946; 0.0017 0.4859 0.5086; 0.3695 0.6234 0.4945; 0.2475 0.2404 0.4997; 0.6254 0.3676 0.5054; 0.4931 0.9945 0.4914; 0.8751 0.1179 0.5055; 0.2735 0.7632 0.0000; 0.6304 0.9162 0.0000; 0.4688 0.4694 0.0000; 0.9147 0.6315 0.0000; 0.7625 0.2740 0.0000; 0.7478 0.7401 0.5003", "O": "0.0960 0.0964 0.5000; 0.2206 0.2748 0.6979; 0.4721 0.0231 0.7009; 0.0213 0.4741 0.2995; 0.1129 0.5888 0.0000; 0.2736 0.2217 0.3028; 0.1504 0.1516 0.0000; 0.3350 0.3361 0.0000; 0.5877 0.1142 0.0000; 0.0294 0.9692 0.8070; 0.2880 0.7205 0.8081; 0.1522 0.6519 0.5006; 0.3434 0.8487 0.4951; 0.5279 0.4804 0.8080; 0.2224 0.7762 0.1930; 0.4019 0.4023 0.4999; 0.5959 0.5964 0.5000; 0.7756 0.2231 0.8069; 0.4799 0.5286 0.1919; 0.6516 0.1525 0.4994; 0.8483 0.3438 0.5049; 0.7199 0.2885 0.1920; 0.9686 0.0300 0.1931; 0.7218 0.7736 0.7005; 0.9708 0.5245 0.6972; 0.5226 0.9727 0.3021; 0.4052 0.9099 0.0000; 0.7712 0.7240 0.2991; 0.8398 0.8410 0.0000; 0.9088 0.4064 0.0000; 0.9020 0.9022 0.5001"}}, "notes_on_the_results": {"doubts": ["In r²SCAN+rVV10, PBEsol and the LDA a vibration that carries a dipole is so soft that the static permittivity normal to the film is uncertain by more than 20%.", "In r²SCAN+rVV10, PBEsol and the LDA a field of 1 MV/cm seems to switch the cell to another polarisation or form, which may even lie slightly lower, so the permittivity between the fields includes that jump, and may not be reversible.", "In r²SCAN+rVV10, PBEsol and the LDA the cell is polar, so its permittivity may be a frozen ferroelectric's, and far from that at room temperature."]}, "run_times": ["a search with the learned potential PET-MAD, 2 runs (47 atoms): 255 to 302 s each on 16 vCPUs (AMD EPYC).", "a search with the learned potential PET-MAD (47 atoms): 489 s on 32 vCPUs (AMD EPYC).", "PBEsol relaxation in VASP, 7 runs (47 atoms): 439 to 1,021 s each on 32 vCPUs (AMD EPYC, Intel Xeon).", "PBEsol forces on displaced atoms in VASP, 26 runs (47 atoms): 895 to 2,629 s each on 32 vCPUs (AMD EPYC, Intel Xeon).", "r²SCAN+rVV10 relaxation in VASP, 6 runs (47 atoms): 1,127 to 1,953 s each on 32 vCPUs (AMD EPYC).", "PBEsol permittivity and Born charges by perturbation theory in VASP, 3 runs (47 atoms): 2,589 to 4,740 s each on 32 vCPUs (AMD EPYC).", "r²SCAN+rVV10 forces on displaced atoms in VASP, 15 runs (47 atoms): 873 to 2,006 s each on 32 vCPUs (AMD EPYC, Intel Xeon).", "r²SCAN+rVV10 relaxation under constant forces in VASP, 7 runs (47 atoms): 1,123 to 3,030 s each on 32 vCPUs (AMD EPYC, Intel Xeon).", "r²SCAN+rVV10 levels on a fine mesh in VASP (47 atoms): 945 s on 32 vCPUs (Intel Xeon).", "PBEsol relaxation under constant forces in VASP, 3 runs (47 atoms): 702 to 1,226 s each on 32 vCPUs (AMD EPYC).", "PBEsol levels on a fine mesh in VASP, 3 runs (47 atoms): 510 to 854 s each on 32 vCPUs (AMD EPYC).", "LDA relaxation in VASP, 2 runs (47 atoms): 965 to 993 s each on 32 vCPUs (AMD EPYC).", "LDA forces on displaced atoms in VASP, 7 runs (47 atoms): 435 to 1,795 s each on 32 vCPUs (AMD EPYC, Intel Xeon).", "LDA permittivity and Born charges by perturbation theory in VASP (47 atoms): 2,321 s on 32 vCPUs (Intel Xeon).", "LDA relaxation under constant forces in VASP, 3 runs (47 atoms): 572 to 1,216 s each on 32 vCPUs (AMD EPYC, Intel Xeon).", "LDA levels on a fine mesh in VASP (47 atoms): 800 s on 32 vCPUs (AMD EPYC).", "HSE06 single point in VASP, 2 runs (47 atoms): 1,633 to 1,812 s each on 32 vCPUs (AMD EPYC).", "dielectric-dependent hybrid single point in VASP (47 atoms): 1,535 s on 32 vCPUs (AMD EPYC)."]}